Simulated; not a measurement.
{"formula": "ZnBeS2", "space_group": "Pmn2_1", "property": "effective masses", "method": {"name": "r²SCAN without spin–orbit coupling or phonons, as the bare bands' conductivity masses, averaged over each edge's carriers at 300 K", "program": "The DFT code and BoltzTraP2 26.3.1", "known_error": "In our tests against HSE06 with spin–orbit coupling, r²SCAN's mean masses were 8% off for the electrons of 12 semiconductors and 13% off for the holes of nine, which were mostly too light."}, "notes": ["A carrier's mass is the harmonic mean over directions.", "The distance to the next band is the least at one k-point, among the states within 0.1 eV of the edge.", "Values are capped at 50 mₑ. A heavier mass is only rough, and the interpolation's noise can make it far too light.", "Coordinates of k are in the reciprocal axes of the conventional cell.", "The remaining notes are on the crystal's structure and ground state.", "The gap in r²SCAN is typically 20 to 30% too narrow, by our tests."], "structure": {"cell": {"a": 3.614, "b": 7.277, "c": 5.126}, "sites": [["Zn", "2a", 0, 0.1368, 0], ["Be", "2a", 0, 0.6152, 0.0033], ["S", "2a", 0, 0.393, 0.2715], ["S", "2a", 0, 0.859, 0.2216]], "relaxed_in": "r²SCAN", "starting_structure": "a calculated one from the Alexandria database"}, "values": {"electron_mass_mₑ": 0.41, "electron_masses_by_direction_mₑ": {"along b": 0.26, "along a": 0.41, "along c": 0.9}, "electron_density_of_states_mass_mₑ": 0.45, "effective_density_of_conduction_states_at_300_K_per_cm3": 7.7e+18, "conduction_bottom_at": "Γ", "distance_to_the_next_conduction_band_eV": 0.61, "hole_mass_mₑ": 0.7, "hole_masses_by_direction_mₑ": {"along a": 0.3, "along c": 1.1, "along b": "over 50"}, "hole_density_of_states_mass_mₑ": 2.0, "effective_density_of_valence_states_at_300_K_per_cm3": 7.2e+19, "valence_top_at": "zone-boundary point k = (0, 0.5, 0)", "distance_to_the_next_valence_band_eV": 0.13}, "ground_state": {"method": "r²SCAN", "program": "dft", "energy_above_hull_meV_per_atom": 25, "magnetic_order": "none"}, "notes_on_the_results": {"notes": ["The valence band comes within 0.02 eV of its top at Γ too.", "Holes, whose edge lies at the zone-boundary point k = (0, 0.5, 0): 0.30 mₑ along a, 1.11 along c and 100 along b, with a harmonic mean of 0.70. Their band comes within 0.02 eV of that edge at Γ, where the gap counts as direct. Their density-of-states mass, with all bands and valleys, is 2.03 mₑ. At the edge's own wavevector, the next band lies 0.61 eV lower. Among the states within 0.1 eV of the edge, that vertical distance falls to about 0.13 eV."]}, "run_times": {"this_property": ["r²SCAN single point with band energies, 2 runs (8 atoms, 80 k-points): 14 s (bands at 84 k-points) and 15 s (bands at 197 k-points) on 4 vCPUs (AMD EPYC).", "r²SCAN single point with band energies, 4 runs (8 atoms, 80 k-points): from 7 s (bands at 250 k-points) to 9 s (bands at 320 k-points) on 16 vCPUs, summing to 32 s.", "BoltzTraP2, band interpolation and Boltzmann transport (8 atoms, 5 bands, 748 irreducible k-points): 25 s on 4 vCPUs (Intel Xeon).", "Together these used 12 vCPU-minutes."]}}